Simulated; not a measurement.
{"material": "Ti₂In₅ on InAlAs₂(001)", "family": "metallic compounds on III–V and II–VI semiconductors", "design": {"semiconductor": "InAlAs2", "face": "(001)", "contact": "Ti2In5"}, "name": "Ti₂In₅ on InAlAs₂(001)", "semiconductor": "InAlAs2", "semiconductor_face": "(001)", "contact": "Ti2In5", "contact_structure": "relaxed from COD 7222709", "contact_space_group": "P4/mbm", "spin": "none, so any magnetic order is left out", "terminating_element": null, "segregated_element": null, "method": "Periodic cells of alternating semiconductor and contact, each with two interfaces and its own orientation of the contact, which takes the strain. The learned potential PET-MAD chose each cell's endings and arrangement. Our DFT code then relaxed all but the semiconductor's middle in r²SCAN (PAW, 480 eV). A barrier joins r²SCAN's Fermi level to the bulk's HSE06 band edges through the electrostatic potential in that middle, with spin–orbit coupling in the valence edge. It and the interface energy are means of the cell's two interfaces. The interface energy is against the bulk semiconductor and the strained contact, whose strain energy is the learned potential's, at the chemical potentials given, which are in the middle of any range that is left free, and against the pure element for any added atoms. That with no reservoir has each cell at the potentials that favour it least, of those that the two crystals allow with the difference between the two mixed elements held as given. A relaxation has settled once its forces are under 0.12 eV/Å and the next step promises under 0.03 eV, or once they are under 0.35 eV/Å and two steps have gained under 0.03 eV.", "check_against_measurements": {"summary": "This method failed its comparison with measurements on such contacts. Against 47 published barriers of cleanly laid contacts on III–V crystals, nearly all pure metals and two on an antimony-covered face, it was 0.30 eV off (root mean square), and 0.19 eV too low on average. The difference between two contacts on one crystal was 0.22 eV off, which is worse than the 0.17 eV of predicting none, though the difference between two semiconductors under one metal did beat that. These compounds, the ordered alloys and interface energies are unchecked. So these values are this method's, and aren't known to be a real contact's.", "properties": {}}, "notes": ["with one cell, the barrier is that of the arrangement found, and another search could give a different one", "arsenic's chemical potential is against its layers as r²SCAN relaxed them, which lie much further apart than in grey arsenic", "every interface is clean and at 0 K; the search lets the outer 3 to 4 Å of each crystal mix, which for a reactive metal can take up most or all of the contact, as that may be only 11 Å thick", "the search is short and can miss the lowest arrangement, and the barriers have no image lowering or band bending", "the k-mesh is shifted to leave out the zone's centre, so states at a band's very edge aren't sampled; a negative barrier means that the Fermi level lies in the band, and its size is rough", "VASP supplied the band edges' small steps from the k-mesh to the true extrema, and the spin–orbit shift", "the two mixed elements' chemical potentials differ as the energies of formation of InAs and AlAs do, or as nearly as the contact allows", "InAlAs₂ is an ordered crystal, which stands for the alloy with equal parts"], "caution": "Some of these results are doubtful; see the notes after them.", "electron_barrier_eV": 0.46, "hole_barrier_eV": 0.9, "hse06_band_gap_eV": 1.36, "interface_energy_J_per_m2": 0.65, "interface_energy_with_no_reservoir_J_per_m2": 0.81, "values_are": "means over the cells", "cells_without_a_result": 0, "barrier_standard_error_eV": 0.14, "barrier_standard_error_is": "from the 0.14 eV by which such a contact's cells usually scatter", "chemical_potentials_against_the_elements_eV": {"In": -0.17, "Al": -0.65, "As": -0.58, "Ti": -0.43}, "cells": [{"contact_face": "(110)", "contact_strains_percent": [3.5, -1.6], "area_angstrom2": 86.3, "formula": "Al20As45In65Ti20", "electron_barrier_eV": 0.46, "hole_barrier_eV": 0.9, "interface_energy_J_per_m2": 0.65, "k_mesh": [6, 2, 1], "largest_force_eV_per_angstrom": 0.07, "relaxation_settled": true, "thickest_mixed_layer_angstrom": 0.4, "contact_atoms": 63, "contact_atoms_over_3.6_angstrom_from_the_semiconductors": 40, "structure_from_the_learned_potential": {"lattice_angstrom": [[4.156, 4.156, 0.0], [-12.467, 8.311, 0.0], [-3.889, 4.34, 41.482]], "species": ["In", "In", "Ti", "Ti", "In", "In", "In", "In", "In", "In", "As", "Ti", "Ti", "Ti", "Ti", "In", "In", "In", "In", "In", "As", "As", "As", "As", "In", "In", "In", "In", "In", "As", "As", "As", "As", "As", "Al", "Al", "Al", "Al", "Al", "As", "As", "As", "As", "As", "In", "In", "In", "In", "In", "As", "As", "As", "As", "As", "Al", "Al", "Al", "Al", "Al", "As", "As", "As", "As", "As", "In", "In", "In", "In", "In", "As", "As", "As", "As", "As", "Al", "Al", "Al", "Al", "Al", "As", "As", "As", "As", "As", "In", "In", "In", "In", "In", "As", "As", "As", "As", "As", "Al", "Al", "Al", "Al", "Al", "As", "As", "As", "As", "As", "In", "In", "In", "In", "Ti", "Ti", "Ti", "Ti", "In", "In", "In", "In", "Ti", "In", "In", "Ti", "In", "In", "Ti", "Ti", "In", "In", "In", "In", "In", "In", "In", "In", "Ti", "Ti", "Ti", "Ti", "In", "In", "In", "In", "In", "In", "In", "In", "In", "In", "In", "In", "Ti", "Ti"], "cartesian_positions_angstrom": [[-0.293, 6.33, -16.224], [0.2, 1.824, -16.228], [-7.378, 7.154, -16.297], [-5.243, 9.3, -16.294], [-2.158, 4.038, -16.093], [2.056, 4.124, -16.079], [-4.311, 6.189, -15.655], [-8.26, 10.278, -15.612], [-2.482, 8.519, -15.371], [-10.087, 7.937, -15.32], [-6.303, 8.189, -14.234], [-4.121, 3.889, -13.741], [-0.119, 0.136, -13.717], [-2.018, 5.903, -13.715], [1.921, 2.284, -13.682], [-0.933, 2.942, -13.517], [0.84, 5.256, -13.499], [-8.4, 6.096, -13.286], [-4.68, 6.721, -12.665], [-7.911, 9.679, -12.646], [-2.175, 8.109, -12.21], [-10.451, 8.503, -12.089], [-2.596, 4.181, -11.72], [2.523, 4.079, -11.702], [-6.194, 10.264, -10.465], [-6.205, 6.394, -10.333], [-2.07, 6.328, -10.166], [-2.072, 2.069, -10.157], [-10.407, 10.312, -10.09], [-8.314, 6.243, -8.751], [-8.221, 10.407, -8.631], [-0.004, 6.227, -8.581], [-0.016, 2.088, -8.546], [-4.18, 6.226, -8.586], [-8.298, 8.323, -7.304], [-4.154, 4.171, -7.234], [-4.158, 8.329, -7.291], [0.006, -0.029, -7.233], [-0.005, 4.166, -7.214], [-10.364, 8.308, -5.924], [-6.246, 4.162, -5.92], [-6.23, 8.312, -5.933], [2.082, 4.156, -5.9], [-2.083, 4.154, -5.894], [-6.233, 10.389, -4.298], [-2.078, 6.233, -4.298], [-6.233, 6.233, -4.298], [-10.389, 10.389, -4.298], [-2.078, 2.078, -4.298], [-8.311, 6.233, -2.695], [0.0, 6.233, -2.695], [-4.156, 6.233, -2.695], [-8.311, 10.389, -2.695], [0.0, 2.078, -2.695], [-8.311, 8.311, -1.348], [-4.156, 4.156, -1.348], [-4.156, 8.311, -1.348], [0.0, 0.0, -1.348], [0.0, 4.156, -1.348], [-10.389, 8.311, 0.0], [-6.233, 4.156, 0.0], [-6.233, 8.311, 0.0], [2.078, 4.156, 0.0], [-2.078, 4.156, 0.0], [-6.233, 10.389, 1.603], [-2.078, 6.233, 1.603], [-6.233, 6.233, 1.603], [-10.389, 10.389, 1.603], [-2.078, 2.078, 1.603], [-8.311, 6.233, 3.206], [0.0, 6.233, 3.206], [-4.156, 6.233, 3.206], [-8.311, 10.389, 3.206], [0.0, 2.078, 3.206], [-8.311, 8.311, 4.554], [-4.156, 4.156, 4.554], [-4.156, 8.311, 4.554], [0.0, 0.0, 4.554], [0.0, 4.156, 4.554], [-10.392, 8.308, 5.928], [-6.236, 4.17, 5.899], [-6.229, 8.311, 5.897], [2.073, 4.124, 5.898], [-2.074, 4.144, 5.928], [-2.07, 2.029, 7.491], [-6.236, 6.246, 7.494], [-2.076, 6.258, 7.49], [-6.223, 10.368, 7.51], [2.036, 2.078, 7.536], [-8.31, 10.342, 9.104], [0.005, 6.251, 9.095], [-4.16, 6.261, 9.1], [-8.289, 6.244, 9.129], [-0.043, 2.02, 9.175], [-0.093, 4.174, 10.422], [-4.027, 4.193, 10.414], [-4.123, 8.325, 10.46], [-8.423, 8.299, 10.485], [-8.263, 12.359, 10.503], [1.999, 3.981, 11.64], [-1.921, 7.92, 11.699], [-6.306, 8.756, 11.711], [-2.094, 4.324, 12.01], [-10.366, 8.167, 12.081], [-1.765, 1.834, 13.212], [1.207, 2.118, 13.389], [-7.276, 5.399, 13.522], [-4.996, 7.19, 13.55], [-4.25, 4.361, 13.614], [-8.024, 8.237, 13.655], [-2.199, 6.408, 13.707], [-5.928, 10.288, 13.716], [-8.536, 10.987, 14.827], [0.346, 6.064, 15.214], [-1.653, 4.04, 15.405], [-10.348, 8.563, 15.57], [-0.755, 1.261, 16.005], [-5.983, 4.099, 16.069], [-6.245, 8.529, 16.081], [1.297, 3.291, 16.154], [-3.899, 6.162, 16.192], [-8.282, 6.422, 16.203], [-3.991, 8.396, 18.19], [-6.068, 6.321, 18.19], [-8.932, 11.4, 18.044], [-11.113, 9.423, 18.244], [1.094, 5.532, 18.092], [-0.908, 3.36, 18.229], [-6.859, 9.234, 19.068], [-8.947, 7.169, 19.13], [-1.087, 7.605, 19.072], [-3.156, 5.517, 19.125], [-7.317, 11.77, 20.664], [-9.376, 9.707, 20.68], [-2.694, 2.995, 20.668], [-0.602, 5.089, 20.673], [-7.09, 5.295, 20.728], [-5.02, 7.382, 20.725], [2.282, 4.271, 20.558], [0.194, 2.202, 20.736], [-1.049, 7.614, 22.363], [-3.128, 5.536, 22.309], [-6.859, 9.243, 22.367], [-8.948, 7.176, 22.339], [1.136, 5.398, 23.138], [-1.017, 3.396, 23.171], [-9.064, 11.442, 23.134], [-11.082, 9.299, 23.153], [-6.036, 6.342, 23.254], [-3.956, 8.42, 23.259]]}, "structure_relaxed_in_r2scan": {"lattice_angstrom": [[4.156, 4.156, 0.0], [-12.467, 8.311, 0.0], [-3.915, 4.331, 41.37]], "species": ["In", "In", "Ti", "Ti", "In", "In", "In", "In", "In", "In", "As", "Ti", "Ti", "Ti", "Ti", "In", "In", "In", "In", "In", "As", "As", "As", "As", "In", "In", "In", "In", "In", "As", "As", "As", "As", "As", "Al", "Al", "Al", "Al", "Al", "As", "As", "As", "As", "As", "In", "In", "In", "In", "In", "As", "As", "As", "As", "As", "Al", "Al", "Al", "Al", "Al", "As", "As", "As", "As", "As", "In", "In", "In", "In", "In", "As", "As", "As", "As", "As", "Al", "Al", "Al", "Al", "Al", "As", "As", "As", "As", "As", "In", "In", "In", "In", "In", "As", "As", "As", "As", "As", "Al", "Al", "Al", "Al", "Al", "As", "As", "As", "As", "As", "In", "In", "In", "In", "Ti", "Ti", "Ti", "Ti", "In", "In", "In", "In", "Ti", "In", "In", "Ti", "In", "In", "Ti", "Ti", "In", "In", "In", "In", "In", "In", "In", "In", "Ti", "Ti", "Ti", "Ti", "In", "In", "In", "In", "In", "In", "In", "In", "In", "In", "In", "In", "Ti", "Ti"], "cartesian_positions_angstrom": [[-0.243, 6.309, -16.188], [0.155, 1.865, -16.19], [-7.344, 7.21, -16.233], [-5.233, 9.3, -16.229], [-2.167, 4.082, -16.06], [2.075, 4.097, -16.051], [-4.354, 6.243, -15.593], [-8.213, 10.232, -15.58], [-2.442, 8.474, -15.407], [-10.113, 7.996, -15.344], [-6.281, 8.226, -14.078], [-4.114, 3.902, -13.755], [-0.125, 0.13, -13.75], [-2.002, 5.935, -13.722], [1.913, 2.264, -13.706], [-0.91, 2.926, -13.439], [0.821, 5.275, -13.419], [-8.336, 6.124, -13.58], [-4.652, 6.632, -12.6], [-7.895, 9.828, -12.606], [-2.258, 8.265, -12.287], [-10.321, 8.277, -12.227], [-2.618, 4.188, -11.704], [2.549, 4.062, -11.698], [-6.247, 10.074, -10.304], [-6.219, 6.538, -10.263], [-2.076, 6.383, -10.24], [-2.073, 2.061, -10.171], [-10.415, 10.202, -10.209], [-8.319, 6.233, -8.674], [-8.297, 10.37, -8.593], [-0.019, 6.244, -8.603], [0.004, 2.057, -8.579], [-4.159, 6.254, -8.575], [-8.329, 8.305, -7.26], [-4.139, 4.179, -7.248], [-4.135, 8.324, -7.251], [-0.022, -0.035, -7.242], [-0.005, 4.157, -7.252], [-10.401, 8.303, -5.901], [-6.218, 4.165, -5.898], [-6.235, 8.311, -5.909], [2.063, 4.161, -5.897], [-2.072, 4.148, -5.898], [-6.233, 10.389, -4.298], [-2.078, 6.233, -4.298], [-6.233, 6.233, -4.298], [-10.389, 10.389, -4.298], [-2.078, 2.078, -4.298], [-8.311, 6.233, -2.695], [0.0, 6.233, -2.695], [-4.156, 6.233, -2.695], [-8.311, 10.389, -2.695], [0.0, 2.078, -2.695], [-8.311, 8.311, -1.348], [-4.156, 4.156, -1.348], [-4.156, 8.311, -1.348], [0.0, 0.0, -1.348], [0.0, 4.156, -1.348], [-10.389, 8.311, 0.0], [-6.233, 4.156, 0.0], [-6.233, 8.311, 0.0], [2.078, 4.156, 0.0], [-2.078, 4.156, 0.0], [-6.233, 10.389, 1.603], [-2.078, 6.233, 1.603], [-6.233, 6.233, 1.603], [-10.389, 10.389, 1.603], [-2.078, 2.078, 1.603], [-8.311, 6.233, 3.206], [0.0, 6.233, 3.206], [-4.156, 6.233, 3.206], [-8.311, 10.389, 3.206], [0.0, 2.078, 3.206], [-8.311, 8.311, 4.554], [-4.156, 4.156, 4.554], [-4.156, 8.311, 4.554], [0.0, 0.0, 4.554], [0.0, 4.156, 4.554], [-10.392, 8.318, 5.927], [-6.234, 4.168, 5.892], [-6.227, 8.311, 5.893], [2.075, 4.137, 5.895], [-2.071, 4.148, 5.924], [-2.055, 2.036, 7.51], [-6.222, 6.242, 7.499], [-2.069, 6.26, 7.499], [-6.211, 10.371, 7.51], [2.049, 2.095, 7.544], [-8.299, 10.347, 9.098], [0.016, 6.275, 9.097], [-4.147, 6.26, 9.101], [-8.281, 6.239, 9.117], [-0.022, 2.049, 9.183], [-0.076, 4.21, 10.438], [-4.006, 4.208, 10.454], [-4.107, 8.325, 10.462], [-8.39, 8.292, 10.487], [-8.236, 12.373, 10.492], [2.042, 4.047, 11.624], [-1.934, 7.921, 11.681], [-6.268, 8.765, 11.684], [-2.064, 4.319, 12.041], [-10.346, 8.176, 12.068], [-1.603, 1.84, 13.266], [1.395, 2.175, 13.388], [-7.281, 5.406, 13.473], [-4.987, 7.178, 13.49], [-4.273, 4.371, 13.646], [-7.993, 8.223, 13.672], [-2.192, 6.444, 13.724], [-5.917, 10.265, 13.717], [-8.506, 10.939, 14.956], [0.357, 6.04, 15.177], [-1.69, 4.049, 15.44], [-10.376, 8.542, 15.561], [-0.826, 1.226, 16.062], [-6.026, 4.156, 16.032], [-6.165, 8.467, 16.041], [1.247, 3.294, 16.148], [-3.872, 6.147, 16.182], [-8.288, 6.45, 16.181], [-3.998, 8.404, 18.155], [-6.066, 6.328, 18.15], [-8.99, 11.4, 18.052], [-11.142, 9.392, 18.213], [1.052, 5.53, 18.084], [-0.943, 3.352, 18.211], [-6.846, 9.215, 19.066], [-8.947, 7.164, 19.091], [-1.121, 7.642, 19.073], [-3.169, 5.534, 19.092], [-7.326, 11.759, 20.628], [-9.373, 9.704, 20.633], [-2.723, 3.015, 20.636], [-0.625, 5.109, 20.64], [-7.115, 5.323, 20.682], [-5.012, 7.366, 20.678], [2.255, 4.274, 20.526], [0.175, 2.199, 20.672], [-1.084, 7.634, 22.3], [-3.15, 5.55, 22.247], [-6.853, 9.236, 22.298], [-8.951, 7.176, 22.267], [1.109, 5.436, 23.065], [-1.001, 3.384, 23.093], [-9.048, 11.43, 23.067], [-11.107, 9.332, 23.076], [-6.048, 6.348, 23.205], [-3.97, 8.424, 23.194]]}}], "notes_on_the_results": {"notes": ["the search could add or remove atoms at the chemical potentials given, as if from a reservoir, and the interface energy includes what that gained; had the two crystals been their only source, with pure elements left over or the alloy's proportions shifted, the same cells would give 0.81 J/m², or less if those elements reacted in turn", "along (001) this ordered alloy is a stack of pure planes, and the search tried only three of each face's four endings, so which parent compound's layer meets the contact, and a surplus of up to a plane, may come from that limit or from only a slight preference"]}, "run_times": ["structure search with the learned potential PET-MAD (150 atoms): 1,017 s on 16 vCPUs (AMD EPYC).", "r²SCAN relaxation in our DFT code (150 atoms): 255 s on 16 vCPUs (AMD EPYC).", "r²SCAN single point in our DFT code (150 atoms): 498 s on 60 vCPUs (AMD EPYC)."]}